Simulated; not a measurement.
{"material": "amorphous Si₆₂Li₂₀P₁₃Mg₅ oxide", "family": "silicate glasses and oxynitrides", "design": {"base": "Si", "second": "Li", "second_percent": 20, "third": "P", "third_percent": 13, "fourth": "Mg", "fourth_percent": 5, "nitrogen": 0}, "nominal_atomic_percent": {"Li": 7.37, "Mg": 1.84, "O": 63.17, "P": 4.79, "Si": 22.84}, "method": "The learned potential PET-MAD-S 1.6 cooled 6 melts of about 100 atoms (starting temperature 3700 to 4500 K) at 100 to 120 K/ps, with its pressure corrected to DFT's, to 45% of their starting temperature, and then to 300 K in a few ps. r²SCAN+rVV10 then relaxed each glass's atoms and volume at 0 K. Springs kept the hot anions from pairing. So fast a quench leaves more disorder than a real glass has, and the composition may really crystallise or unmix. VASP then calculated the cells in r²SCAN+rVV10 at one k-point, without spin. A cell counts as relaxed if no force is over 0.15 eV/Å. A learned potential proposes how the ions follow a strain or a field, and directions in which it slides are pinned. That can leave one cell's modulus a fifth too high. The moduli are Voigt's averages, an upper bound. Neighbours are counted within 1.32 times the cation's usual distance to its three nearest anions, and their means are over the cations. The mean bond length averages each kind of bond's median. The formation energy is from the elements' crystals and molecules, whose runs had their own cutoff and k-meshes, with no correction. The electrons' responses are plain r²SCAN's. The spectrum is of independent electrons on a finer mesh, with the empty bands raised by HSE06's shift. Tauc's line is fitted where α is 30,000 to 200,000 per cm, and no gap is given where it ends well below the cells' lowest transitions. The index is at 633 nm, from ε∞ in a finite field, with that spectrum's dispersion.", "check_against_measurements": {"summary": "Against measurements on dense films and bulk glasses of oxides and oxynitrides, this method's mean error, and its root-mean-square error in a change, were: density 1% low and 5% (45 cases); Young's modulus 18% low and 21% (29 cases); index 1% high and 3% (34 cases); dielectric constant κ 3% low and 37% (76 cases); Tauc gap 13% low and 23% (31 cases, and 1 with no value). Over amorphous materials of all sorts, they were 1% high and 2% for 50 bond lengths, and 1% high and 13% for 53 coordination numbers. No formation energy or thermal conductivity was compared.", "properties": {"density": {"bar": "met", "least_change_taken_as_resolved": "12%"}, "Young's modulus": {"bar": "missed, with an error in a change of 21% (23% among films), against a bar of 11% and 64% for predicting no change", "least_change_taken_as_resolved": "26%"}, "refractive index": {"bar": "missed, with an error in a change of 4.1% among films, against a bar of 3.5% and 19% for predicting no change", "least_change_taken_as_resolved": "7%"}, "dielectric constant κ": {"bar": "missed, with an error in a change of 37% (45% among films), against a bar of 15% and 90% for predicting no change", "least_change_taken_as_resolved": "45%"}, "Tauc gap": {"bar": "missed, with an error in a change of 23%, against a bar of 9% and 39% for predicting no change", "least_change_taken_as_resolved": "26%"}, "mean bond length": {"bar": "missed, with an error in a change of 2.7% among films, against a bar of 2% and 22% for predicting no change", "least_change_taken_as_resolved": "4%"}, "mean coordination number": {"bar": "missed, with an error in a change of 13% (15% among films), against a bar of 10% and 69% for predicting no change", "least_change_taken_as_resolved": "17%"}}}, "density_g_per_cm3": {"mean": 2.368, "standard_error": 0.024, "cells": 6}, "youngs_modulus_gpa": {"mean": 62.712, "standard_error": 3.584, "cells": 6}, "refractive_index": {"mean": 1.5, "standard_error": 0.006, "cells": 4}, "static_dielectric_constant": {"mean": 5.016, "standard_error": 0.164, "cells": 4}, "tauc_gap_ev": {"mean": 7.134, "standard_error": 0.078, "cells": 4}, "mean_coordination": {"mean": 3.941, "standard_error": 0.041, "cells": 6}, "mean_bond_length_angstrom": {"mean": 1.695, "standard_error": 0.008, "cells": 6}, "formation_energy_ev_per_atom": {"mean": -2.815, "standard_error": 0.003, "cells": 6}, "reuss_lower_bound_on_youngs_modulus_gpa": 54.072, "neighbours": {"Li": {"O": {"number": 3.5, "median_distance_angstrom": 1.972}}, "Mg": {"O": {"number": 4.455, "median_distance_angstrom": 1.989}}, "O": {"Li": {"number": 0.408, "median_distance_angstrom": 1.972}, "Mg": {"number": 0.13, "median_distance_angstrom": 1.989}, "P": {"number": 0.297, "median_distance_angstrom": 1.541}, "Si": {"number": 1.464, "median_distance_angstrom": 1.623}}, "P": {"O": {"number": 4.0, "median_distance_angstrom": 1.541}}, "Si": {"O": {"number": 4.029, "median_distance_angstrom": 1.623}}}, "spectrum": {"note": "Near and below the gap it includes the defect states that so fast a quench leaves.", "photon_energy_ev": [6.1, 6.6, 7.1, 7.6, 8.1, 8.6, 9.1, 9.6, 10.1], "epsilon_2": [0.004, 0.014, 0.04, 0.085, 0.152, 0.285, 0.481, 0.743, 1.061]}, "notes_on_the_results": {"remarks": ["HSE06's highest filled and lowest empty levels at Γ, which may be a defect's, lie 6.17, 6.35, 6.06, 6.08 eV apart in the cells. It puts the six levels on each side of the gap 1.12 eV further apart, on average, than r²SCAN does.", "Tauc's line is fitted to the cells' mean r²SCAN spectrum of independent electrons, raised by that much, where α is 30,000 to 200,000 cm⁻¹. α first reaches 10,000 cm⁻¹ at 7.15 eV and 100,000 cm⁻¹ at 8.90 eV.", "The cells' own indices are 1.513, 1.484, 1.508, 1.497, and those cells' mean density is 2.343 g/cm³."]}, "run_times": ["melt and quench on the learned potential PET-MAD-S 1.6 (with VASP's single points, to correct its pressure), 6 runs (98 to 101 atoms): 7,318 to 8,178 s each on 4 vCPUs (AMD EPYC).", "r²SCAN+rVV10 relaxation in VASP, 6 runs (98 to 101 atoms): 190 to 360 s each on 16 vCPUs (AMD EPYC, Intel Xeon).", "r²SCAN response to a field in VASP, 4 runs (98 to 101 atoms): 604 to 1,355 s each on 16 vCPUs (AMD EPYC, Intel Xeon).", "r²SCAN+rVV10 force constants in VASP, 4 runs (98 to 101 atoms): 477 to 786 s each on 16 vCPUs (AMD EPYC, Intel Xeon).", "r²SCAN+rVV10 elastic constants in VASP, 6 runs (98 to 101 atoms): 766 to 1,385 s each on 16 vCPUs (AMD EPYC, Intel Xeon).", "HSE06 levels in VASP, 4 runs (98 to 101 atoms): 104 to 130 s each on 16 vCPUs (AMD EPYC).", "r²SCAN optical spectrum in VASP, 4 runs (98 to 101 atoms): 330 to 599 s each on 16 vCPUs (AMD EPYC).", "r²SCAN response to a field in VASP (again, by damped steps, as the Born charges had missed their sum rule) (99 atoms): 1,253 s on 16 vCPUs (AMD EPYC)."]}